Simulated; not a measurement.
{"step": "Al(N(CH3)2)(acac)* → Al(acac)* + N(CH3)2*", "abbreviations": {"acac": "acetylacetonate, C5H7O2"}, "face": "NiAl(100)", "about": "Part of a network of reactions for the thermal atomic layer deposition of NiAl on itself. The slab was cut from the crystal at rev-vdW-DF2's lattice (a = 2.881 Å), and is 8.6 Å thick, with its lowest 57% of atoms held and Al outermost. In rev-vdW-DF2 its surface energy is 26% above that of the lowest face that was tried, (110), at chemical potentials midway between those of the film's equilibria with its two neighbouring solids. In rev-vdW-DF2's tests of this slab with Cl, CO and an adatom, a finer k-mesh than the energies' moved an energy of adsorption by up to 0.02 eV (1.4%), a wider cell (where the site was the same) by 0.007 eV (0.4%), and more held layers by 0.03 eV (1.9%), where the percentages are of those energies' mean size.", "method": "Plane-wave PAW DFT in our DFT code. rev-vdW-DF2 made the structures and vibrations, from starts that learned potentials proposed, and r²SCAN+rVV10, optB88-vdW and RPBE are single points on those structures. optB88-vdW is close kin to rev-vdW-DF2, so their agreement shows little, and RPBE has no dispersion, so it binds large fragments too weakly. A star marks what is adsorbed. Each fragment is alone in its cell on a clean face, where a film that grows is crowded and rough. Energies are electronic, with no zero-point energy unless they say so. The slab is Al72Ni54, with its lowest 72 atoms held, in a cell of 1.49 nm² by 27.5 Å, with a dipole correction. Its k-mesh is 2×2 shifted for structures and 3×3 shifted for energies, which are extrapolated from a Gaussian smearing of 0.2 eV. Each energy had a search for lower electronic states. rev-vdW-DF2's also tested for a magnet, and the other methods have spin only where it found one. Wavenumbers are with the slab held still, so by the reduced mass the stretch of a bond to one of its atoms is too low, by up to about half where that atom is much the lighter. Reactants and products are each at their lowest found, and apart, from runs that aren't among those timed here. Atoms count as bonded within 1.22 times the sum of their covalent radii plus 0.1 Å, and hollows of different stacking aren't told apart.", "search": "The learned potential PET-MAD began 18 scans and 40 guesses with the bonds half made, and refined the lowest, which it also tried at 24 other places. Another learned potential climbed from 32 copies of the lowest tops. DFT tried 3 of the lowest paths, and a lower one may exist. Moves between sites and conformers are taken to be faster than the step. One calculator jumped between all these structures, which is the likely cause of any warning on its trajectory's energy.", "known_errors": ["Against 15 barriers of small molecules on Ru, Rh, Ir and NiAl, derived from measurements (three are those of functionals that match molecular beams, one of them RPBE), the mean absolute error was 0.41 eV (46% of the mean size) in rev-vdW-DF2, 0.50 (55%) in r²SCAN+rVV10, 0.35 (39%) in optB88-vdW and 0.16 (18%) in RPBE. On average rev-vdW-DF2 put the 7 from the gas 0.56 eV (77%) too low, the 5 splittings on the surface 0.29 eV (31%) too low and the 3 recombinations 0.28 eV (22%) too high. In rev-vdW-DF2, 29 differences between them of over 0.2 eV (0.87 on average) were 58% off, and 86% had the right sign. So rev-vdW-DF2 missed our pass mark (0.2 eV and 25%, with differences under 50% off and 85% right in sign). RPBE met it. Trends between faces are barely tested. No measured case had a halogen, a precursor or a large ligand, or was on Mo or a silicide.", "In all 26 whole reactions that were checked against tabulated enthalpies (of metal halides, carbonyls and RuO₄), all four methods put the way from the gaseous precursor to the film too far uphill, by a mean 1.6 to 1.9 eV a molecule (47% to 57% of the mean size). Their spread doesn't show this error, and how it's shared among the steps is unknown.", "A random 162 steps were searched again on PET-MAD alone, about three times as hard and from another seed. In rev-vdW-DF2 its top was over 0.1 eV lower (about 14% of a typical barrier) in 24, and that much higher in 11. Only 10 of the lower ones were converged saddles that lead to the products, and those were at most 0.5 eV lower.", "As a test of the program alone, VASP made r²SCAN+rVV10 single points on the same structures for 1099 steps of smaller fragments without spin. Its barriers differed from our DFT code's by a mean 0.004 eV (0.6% of their mean size), and by at most 0.03."], "outcome": "The top is a saddle that was converged on DFT's forces, with a negative curvature along its mode. DFT relaxations from its two sides gave the structures before and after it. Those could stop at 0.05 eV/Å, so either may be a shelf and no true minimum.", "top_above_the_reactants_eV": {"rev-vdW-DF2": 0.81, "r²SCAN+rVV10": 1.04, "optB88-vdW": 0.9, "RPBE": 1.13, "range": "0.32 eV, 33% of their mean size (0.23 eV without RPBE)"}, "reaction_energy_eV": {"rev-vdW-DF2": 0.22, "r²SCAN+rVV10": 0.36, "optB88-vdW": 0.36, "RPBE": 0.38, "range": "0.16 eV, 48% of their mean size (0.14 eV without RPBE)", "signs": "agree"}, "rates": {"about": "By transition-state theory, at kT/h over the highest in free energy of the top and the two sides, with no tunnelling, diffusion or count of equivalent paths. Where two fragments meet, a constant is per site, and is to be multiplied by both coverages. The adsorbate's atoms vibrate harmonically on a rigid slab, with imaginary modes and those under 50 cm⁻¹ raised to that, which understates the entropy of what is loosely bound.", "°C": [200, 300, 400], "forward": {"rev-vdW-DF2_zero_point_change_to_the_top_eV": 0.0, "rev-vdW-DF2_prefactor_over_the_top_at_300_°C_per_s": "2.2e+12", "log10_rate_constant_per_s": {"rev-vdW-DF2": [3.7, 5.3, 6.3], "r²SCAN+rVV10": [1.3, 3.3, 4.7], "optB88-vdW": [2.8, 4.5, 5.7], "RPBE": [0.3, 2.5, 3.9], "range": [3.4, 2.8, 2.4], "range_without_RPBE": [2.4, 2.0, 1.6]}}, "backward": {"rev-vdW-DF2_zero_point_change_to_the_top_eV": -0.03, "rev-vdW-DF2_prefactor_over_the_top_at_300_°C_per_s": "5.6e+12", "log10_rate_constant_per_s": {"rev-vdW-DF2": [6.7, 7.8, 8.5], "r²SCAN+rVV10": [5.9, 7.1, 7.9], "optB88-vdW": [7.2, 8.2, 8.9], "RPBE": [5.0, 6.4, 7.4], "range": [2.2, 1.8, 1.5], "range_without_RPBE": [1.3, 1.1, 1.0]}}}, "in_rev-vdW-DF2": {"apart": {"Al(N(CH3)2)(acac)*": "C to 1 Al (×2); O to 1 Al (×2)", "Al(acac)*": "Al to 4 Al; C to 1 Al; O to 1 Al (×2)", "N(CH3)2*": "N to 2 Al"}, "along_the_path": {"before": {"eV_against_the_top_on_the_structures_mesh": -0.74, "parting_Al1–N20_Å": 2.02, "bonded": "Al to 4 Al and 1 Ni; C to 1 Al; O to 1 Al (×2); N to 1 Al"}, "top": {"eV_against_the_top_on_the_structures_mesh": 0.0, "parting_Al1–N20_Å": 3.29, "bonded": "Al to 3 Al; C to 1 Al; O to 1 Al (×2); N to 1 Al"}, "after": {"eV_against_the_top_on_the_structures_mesh": -0.39, "parting_Al1–N20_Å": 3.94, "bonded": "Al to 3 Al; C to 1 Al; O to 1 Al (×2); N to 2 Al"}}, "at_the_top": {"bonds_to_the_slab_Å": {"Al1–Al(s)": [2.82, 2.92, 3.14], "C6–Al(s)": [2.12], "O7–Al(s)": [1.86], "O15–Al(s)": [1.88], "N20–Al(s)": [1.89]}, "own_bonds_Å": {"C2–C6": 1.52, "Al1–O7": 1.89, "C6–O7": 1.49, "C6–C8": 1.47, "C8–C10": 1.37, "C10–C11": 1.49, "Al1–O15": 1.98, "C10–O15": 1.4, "C16–N20": 1.46, "N20–C21": 1.46}, "bader_charge_e": -2.5, "bader_charges_e": {"Al1": 0.96, "C2": 0.03, "C6": -0.11, "O7": -1.45, "C8": -0.09, "C10": 0.35, "C11": 0.03, "O15": -1.45, "C16": 0.32, "N20": -1.38, "C21": 0.33}, "work_function_eV": {"clean": 4.24, "with_it": 3.66}, "largest_move_of_a_slab_atom_Å": 0.21, "wavenumbers_cm-1": "106i 78 88 97 112 121 139 150 166 194 206 216 233 250 259 261 264 278 317 332 335 377 409 458 487 495 501 564 687 739 825 855 924 929 988 1002 1011 1030 1049 1061 1107 1116 1140 1168 1207 1275 1345 1357 1378 1389 1401 1405 1409 1410 1423 1427 1434 1447 1567 2835 2847 2879 2897 2898 2901 2905 2949 2959 2962 2991 3022 3058", "structure_Å": "Al1 0.00 0.00 2.21; C2 -3.73 1.02 2.95; H3 -3.27 0.70 3.90; H4 -4.44 1.84 3.17; H5 -4.31 0.17 2.55; C6 -2.68 1.47 1.94; O7 -1.79 0.30 1.69; C8 -1.93 2.63 2.43; H9 -2.52 3.39 2.94; C10 -0.58 2.86 2.37; C11 0.12 3.95 3.12; H12 -0.59 4.72 3.46; H13 0.63 3.52 4.00; H14 0.90 4.43 2.50; O15 0.29 1.91 1.80; C16 3.80 -0.57 2.74; H17 4.80 -0.30 3.13; H18 3.91 -1.51 2.16; H19 3.15 -0.81 3.60; N20 3.24 0.49 1.92; C21 3.07 1.67 2.77; H22 2.34 1.48 3.59; H23 4.04 1.93 3.25; H24 2.73 2.54 2.20; Al(s) 0.56 2.11 -0.05; Al(s) -1.57 -0.01 -0.13; Al(s) 0.51 -1.95 0.11; Al(s) -3.48 1.99 0.05; Al(s) 2.66 0.11 0.16"}}, "notes": ["Whatever has over nine atoms other than H is in a wider cell than the rest. Each energy is taken against its own cell's clean slab."], "run_times": ["a search for a fragment's poses with the learned potential PET-MAD (150 atoms): 1,743 s on 16 vCPUs (Intel Xeon).", "a search for a step's saddles with the learned potential PET-MAD (150 atoms): 1,935 s on 16 vCPUs (Intel Xeon).", "rev-vdW-DF2 search for a saddle and its ends in our DFT code, with the learned potential PET-MAD choosing the steps, 2 runs (150 atoms): 817 to 1,184 s each on 16 vCPUs (AMD EPYC).", "rev-vdW-DF2 relaxation of a slab in our DFT code (126 atoms): 69 s on 16 vCPUs (Intel Xeon).", "rev-vdW-DF2 single point on a slab in our DFT code, with a search for lower electronic states, 3 runs (126 to 150 atoms): 41 to 1,672 s each on 16 vCPUs (AMD EPYC, Intel Xeon).", "r²SCAN+rVV10 single point on a slab in our DFT code, with a search for lower electronic states, 2 runs (126 to 150 atoms): 311 to 689 s each on 16 vCPUs (Intel Xeon).", "optB88-vdW single point on a slab in our DFT code, with a search for lower electronic states, 2 runs (126 to 150 atoms): 189 to 259 s each on 16 vCPUs (Intel Xeon).", "RPBE single point on a slab in our DFT code, with a search for lower electronic states, 2 runs (126 to 150 atoms): 103 to 196 s each on 16 vCPUs (Intel Xeon).", "searches for saddles and their ends with a learned potential, and not DFT (150 atoms): 19 s on one shared H100.", "rev-vdW-DF2 force constants of an adsorbate by finite differences in our DFT code, 4 runs (150 atoms): 1,022 to 5,504 s each on 16 vCPUs (AMD EPYC, Intel Xeon)."]}